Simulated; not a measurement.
{"formula": "Ba8H2As4O", "space_group": "I4/mmm", "property": "relaxed structure and formation energy", "method": {"name": "r²SCAN+rVV10", "program": "dft"}, "notes": ["A learned potential took the relaxation's first steps, and DFT finished it. No distortion of lower symmetry was looked for, except any that an order of spins or orbitals brings, so the crystal may be unstable against one.", "The hull is built from a list of measured and predicted phases of these elements, in the same method. Most of those were relaxed by a learned potential and then loosely by DFT, which in a few left the potential's cell as it was.", "A label such as Ba1 counts that element's sites, in the structure's order.", "Our list of phases has no other structure of this formula, so none was compared."], "caution": "Some of these results are doubtful; see the notes after them.", "structure": {"cell": {"a": 5.051, "c": 35.839}, "sites": [["Ba", "4c", 0, 0.5, 0], ["Ba", "4d", 0, 0.5, 0.25], ["Ba", "4e", 0, 0, 0.0862], ["Ba", "4e", 0, 0, 0.3432], ["H", "4e", 0, 0, 0.2718], ["As", "4e", 0, 0, 0.1799], ["As", "4e", 0, 0, 0.4341], ["O", "2a", 0, 0, 0]], "relaxed_in": "r²SCAN+rVV10", "before_relaxation": {"source": "a calculated one, made by putting other elements into a structure from the Materials Project or the Crystallography Open Database and relaxing it with the learned potential PET-OMat", "space_group": "I4/mmm", "cell": {"a": 5.144, "c": 36.182}, "sites": [["Ba", "4c", 0, 0.5, 0], ["Ba", "4d", 0, 0.5, 0.25], ["Ba", "4e", 0, 0, 0.0867], ["Ba", "4e", 0, 0, 0.3432], ["H", "4e", 0, 0, 0.2715], ["As", "4e", 0, 0, 0.1803], ["As", "4e", 0, 0, 0.4338], ["O", "2a", 0, 0, 0]]}}, "values": {"formation_energy_eV_per_atom": -1.421, "energy_above_hull_meV_per_atom": 18, "cohesive_energy_eV_per_atom": 3.93, "band_gap_eV": 0.93, "gap_is_direct": true, "least_direct_gap_eV": 0.93, "density_g_per_cm3": 5.14, "volume_Å3_per_atom": 30.48, "magnetic_order": "none", "dimensions_of_bonding": 3, "is_polar": false, "nearest_neighbours_Å": {"Ba–O": 2.53, "Ba–H": 2.56, "Ba–As": 3.26, "H–As": 3.29}, "neighbours": {"Ba1": "2 O at 2.53 Å (180° apart) and 4 As at 3.46 Å [BaO₂As₄ octahedron, angles 86 to 94°]", "Ba2": "4 H at 2.64 Å, 4 As at 3.56 Å and 4 Ba at 3.57 Å [distorted BaH₄As₄ triangular dodecahedron]", "Ba3": "1 O at 3.09 Å and 5 As (1 at 3.36 and 4 at 3.64 Å) [BaOAs₅ octahedron, angles 79 to 101°]", "Ba4": "1 H at 2.56 Å and 5 As (1 at 3.26 and 4 at 3.67 Å) [BaHAs₅ octahedron, uneven bonds, angles 77 to 103°]", "H": "5 Ba (1 at 2.56 and 4 at 2.64 Å)", "As1": "1 H at 3.29 Å and 9 Ba (1 at 3.36, 4 at 3.56 and 4 at 3.67 Å)", "As2": "9 Ba (1 at 3.26, 4 at 3.46 and 4 at 3.64 Å)", "O": "6 Ba (4 at 2.53 and 2 at 3.09 Å)"}, "lowest_mixture_of_other_formulas": [{"formula": "Ba4As2O", "space_group": "I4mm", "share_of_atoms": 0.467, "formation_energy_eV_per_atom": -1.807, "structure_is_by_analogy": true}, {"formula": "Ba5As3H", "space_group": "P6_3/mcm", "share_of_atoms": 0.4, "formation_energy_eV_per_atom": -1.269, "structure_is_by_analogy": true}, {"formula": "BaH2", "space_group": "Pnma", "share_of_atoms": 0.133, "formation_energy_eV_per_atom": -0.661, "structure_is_from": "the Materials Project"}], "energy_above_that_mixture_meV_per_atom": 18}, "notes_on_the_results": {"notes": ["Through its 0 to 4 H, 4 to 5 As and 0 to 2 O, each Ba shares faces with 4 to 8 Ba, edges with 2 to 8 Ba, and corners with 12 to 17 Ba.", "The formation energy is relative to bcc Ba, H₂ molecules, grey As and O₂ molecules.", "No moments survive from a start with parallel spins.", "The band gap is direct, at the zone-boundary point k = (0, 0, 1). Here k is in the reciprocal axes of the conventional cell.", "At its size, the gap in r²SCAN+rVV10 is typically 20 to 40% too narrow, by our tests, and can be under half the real one."], "on_the_method": {"known_error": "On compounds with a large volume per atom in our tests, it missed measured formation enthalpies by 0.06 eV per atom and volumes by 1.7% on average. Its competing phases and elements may have used any of our builds. Put on one zero, their energies agreed within 0.13 meV per atom in nine of ten, but about one magnetic run in fifty ended in another state."}}, "run_times": {"relaxation_and_ground_state": ["The learned potential PET-MAD, first guess at the structure, which DFT may not use (15 atoms): 10 s on 4 vCPUs (AMD EPYC).", "r²SCAN+rVV10 single point, 2 runs (15 atoms): 18 s (25 k-points, spin-polarised) and 30 s (128 k-points) on 4 vCPUs (Intel Xeon).", "r²SCAN+rVV10 relaxation (15 atoms, 25 k-points, 5 steps): 18 s on 4 vCPUs (Intel Xeon).", "r²SCAN+rVV10 single point with band energies (15 atoms, 49 k-points, bands at 44 k-points): 16 s on 16 vCPUs (Intel Xeon).", "r²SCAN+rVV10 single point with band energies (15 atoms, 49 k-points, bands at 3 k-points): 16 s on 4 vCPUs (Intel Xeon).", "Together these used 10 vCPU-minutes."]}}